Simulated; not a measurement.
{"formula": "LaVOSe2", "space_group": "C2/m", "property": "phonon-limited electrical resistivity", "method": {"name": "An attempt at harmonic phonons and their coupling to each spin's electrons by linear response in PBEsol, without spin–orbit coupling, and then at the Boltzmann equation with the spins held as they came out, whose result our own script scales to the converged plasma energies", "program": "dft"}, "notes": ["Magnons and disorder of the spins are left out. They add to the resistivity and mix the two spins' currents, the more so the nearer the ordering temperature is, which isn't calculated here.", "These numbers are for spins that are held in order, which can itself make directions differ. If the real crystal orders only below 300 K, or not at all, then at 300 K its current isn't polarised, and any disordered moments may scatter more than the phonons do.", "It's in PBEsol since we don't run r²SCAN's linear response on magnets.", "The remaining notes are on the crystal's structure and ground state.", "One compound that might be among its lowest competing phases, La₁₃V₇O₁₅Se₁₆ (space group Cmc2_1, with 102 atoms in its primitive cell), went uncalculated, so the energy above the hull may be too low.", "r²SCAN can give a metal moments that are too large, or that the real one lacks, and can choose the wrong order."], "caution": "Some of these results are doubtful; see the notes after them.", "structure": {"cell": {"a": 11.755, "b": 3.887, "c": 8.492, "beta": 90.08}, "sites": [["La", "4i", 0.2306, 0, 0.6967], ["V", "2a", 0, 0, 0], ["V", "2d", 0, 0.5, 0.5], ["O", "4i", 0.3367, 0, 0.4429], ["Se", "4i", 0.0451, 0, 0.3007], ["Se", "4i", 0.3596, 0, 0.0358]], "relaxed_in": "r²SCAN", "starting_structure": "a measured one from the Crystallography Open Database"}, "values": {"resistivity_300K_microohm_cm": null}, "ground_state": {"method": "r²SCAN", "program": "dft", "energy_above_hull_meV_per_atom": 4, "magnetic_order": "antiferromagnetic", "kind_of_order_is_decided_in_this_method": false}, "notes_on_the_results": {"notes": ["No value is given. It is a semimetal or a poor metal, with a plasma energy of 0.75 eV and 0.98 states per eV per atom in PBEsol for both spins together, whose few or slow carriers depend too much on the functional and the mesh.", "Its electrons' mean free path would be only a few atomic spacings, where the Boltzmann equation fails. The run's numbers follow all the same. They may be far off.", "The DFT code relaxed the crystal again in PBEsol, starting from the ground state's magnetic order, where its volume is 4.6% smaller and its cell's proportions change by 3%. The moments within its atoms' spheres are 5% below the ground state's. Linear response gave its harmonic phonons and their coupling to each spin's electrons, on a mesh that stands for a supercell 11 Å wide.", "With the spins held as they came out, the Boltzmann equation gives a perfect crystal 1015 μΩ cm from phonons at 300 K, as the inverse of its mean conductivity. It is 5647 along a, 462 along b and 1628 along c. The mean free path, weighted by the current, is 0.548 nm. That is so short that a real crystal's resistivity would begin to saturate.", "Carriers, in PBEsol: those of each spin have a plasma energy of 0.53 eV and 0.49 states per eV per atom, with λ = 1.38 and λ_tr = 1.23. λ_tr counts each collision by how much it turns the current.", "The two spins conduct alike along every direction, so the current isn't polarised.", "By Drude's formula, the resistivity is scaled from the plasma energies on the Fermi surface's mesh to the converged ones. On half as many points along each axis of that mesh, it differs by up to 32%. For a spin that carries much of the current, the density of states on the mesh for the Fermi surface is 10% below the converged one, so λ is probably about as much too low. The phonons' own mesh wasn't refined. At q = (0, 0, 0.5), q = (0, 0.5, 0.5), q = (0.5, 0, 0), q = (0.5, 0, 0.5), q = (0.5, 0.5, 0) and q = (0.5, 0.5, 0.5) in the reciprocal axes of the cell that is given, where a distortion would double the magnetic cell, the phonons are merely interpolated, so an instability there could be missed.", "The remaining notes are on the crystal's structure and ground state.", "The magnetic order is undecided, since the lowest states are too close to rank with confidence.", "The ground state's bands, in r²SCAN, touch or overlap only slightly, and that functional can close a real gap."], "on_the_method": {"known_error": "It leaves out magnons and disorder of the spins, and in our tests it gave 0.24 to 0.79 times the measured resistivities of seven magnets that are ordered at 300 K, and Fe's current a polarisation of 21%, against 77% measured in a film (arXiv:2412.20531). Those runs had passed the checks that this one failed."}}, "run_times": {"this_property": ["PBEsol single point (20 atoms, 24 k-points, spin-polarised): 17 s on 4 vCPUs (Intel Xeon).", "PBEsol single point (20 atoms, 264 k-points, spin-polarised): 21 s on 16 vCPUs (AMD EPYC).", "PBEsol relaxation (20 atoms, 120 k-points, spin-polarised, 7 steps): 72 s on 16 vCPUs (Intel Xeon).", "PBEsol DFPT electron–phonon coupling with its ground state and Boltzmann resistivity (20 atoms, 108 k-points, 4-point q-mesh, 2,048-point fine k- and q-mesh, spin-polarised): 3.2 h on 60 vCPUs (AMD EPYC).", "Together these used 192 vCPU-hours."]}}